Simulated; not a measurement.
{"formula": "Mg2HfTiRh4", "space_group": "P4/mmm", "property": "electric field gradients and quadrupole couplings", "method": {"name": "r²SCAN", "program": "dft", "known_error": "In our tests on 74 crystals, 83 quadrupole couplings of various elements lay typically 10% from the measured ones, and within 25% four times in five, though small ones can be far off."}, "notes": ["The gradients are for atoms at rest. Vzz is the tensor's principal value of largest size. A coupling is the size of eQVzz/h, for the isotope's tabulated quadrupole moment Q (Stone, IAEA, INDC(NDS)-0833, 2021). A site's number counts its element's sites in the structure's order.", "Spin–orbit coupling is left out, which can move the gradients at and beside Hf. In our tests it moved some heavy elements' by next to nothing, and Bi's in Bi₂Se₃ by over half."], "caution": "Some of these results are doubtful; see the notes after them.", "values": {"sites": {"Mg1": {"Vzz_1e21_V_per_m2": -0.01}, "Mg2": {"Vzz_1e21_V_per_m2": -0.03}, "Hf": {"Vzz_1e21_V_per_m2": 0.24, "asymmetry": 0.0, "isotope": "177Hf", "quadrupole_coupling_size_MHz": 19.5, "highest_NQR_line_MHz": 4.17}, "Ti": {"Vzz_1e21_V_per_m2": -0.12, "asymmetry": 0.0, "Vzz_axis": "along c", "isotope": "49Ti", "quadrupole_coupling_size_MHz": 0.705, "highest_NQR_line_MHz": 0.151}, "Rh": {"Vzz_1e21_V_per_m2": -0.6, "asymmetry": 0.35}}}, "structure": {"cell": {"a": 4.407, "c": 6.246}, "sites": [["Mg", "1a", 0, 0, 0], ["Mg", "1d", 0.5, 0.5, 0.5], ["Hf", "1b", 0, 0, 0.5], ["Ti", "1c", 0.5, 0.5, 0], ["Rh", "4i", 0, 0.5, 0.2424]], "relaxed_in": "r²SCAN", "starting_structure": "a calculated one from the Open Quantum Materials Database"}, "ground_state": {"method": "r²SCAN", "program": "dft", "energy_above_hull_meV_per_atom": 11, "magnetic_order": "none"}, "notes_on_the_results": {"notes": ["At Mg1, Mg2, Hf and Rh, a coarser mesh of k-points may change the gradient by up to a quarter, or by 0.04 × 10²¹ V/m² where it is small.", "At Mg1 the asymmetry comes out as 0.00, and 25Mg's coupling and highest NQR line as 0.046 and 0.014 MHz. Only Vzz is given as a value, and it shows only that the gradient is near zero, since in a metal so small a one may be mostly the k-mesh's noise.", "At Mg2 the asymmetry comes out as 0.00, and 25Mg's coupling and highest NQR line as 0.127 and 0.038 MHz. Only Vzz is given as a value, and it shows only that the gradient is near zero, since in a metal so small a one may be mostly the k-mesh's noise."]}, "run_times": {"this_property": ["r²SCAN single point with electric field gradients (8 atoms, 3,042 k-points): 18 s on 16 vCPUs (AMD EPYC).", "r²SCAN single point with electric field gradients (8 atoms, 1,400 k-points): 28 s on 4 vCPUs (AMD EPYC).", "Together these used 6.7 vCPU-minutes."]}}